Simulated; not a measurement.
{"formula": "Y2TeO6", "space_group": "P321", "property": "band gap", "method": {"name": "HSE06, without phonons or spin–orbit coupling, but for the values that name the coupling", "program": "dft", "known_error": "In our tests on crystals other than halides to which it gave 4 to 6 eV, HSE06 missed 14 measured band gaps by 0.4 eV on average, nearly always too narrow, and 28 edges of absorption by as much, either way."}, "notes": ["The change that spin–orbit coupling makes to the gap is from HSE06 made self-consistent with it."], "values": {"band_gap_eV": 5.2, "gap_type": "indirect", "valence_top_at": "M", "conduction_bottom_at": "Γ", "least_direct_gap_eV": 5.32, "least_direct_gap_at": "Γ", "band_gap_with_spin_orbit_eV": 5.2, "least_direct_gap_with_spin_orbit_eV": 5.32}, "structure": {"cell": {"a": 9.063, "c": 5.189}, "sites": [["Y", "3e", 0.3822, 0, 0], ["Y", "3f", 0.719, 0, 0.5], ["Te", "1a", 0, 0, 0], ["Te", "2d", "1/3", "2/3", 0.5034], ["O", "6g", 0.0767, 0.1991, 0.2109], ["O", "6g", 0.1336, 0.5892, 0.2909], ["O", "6g", 0.2269, 0.4651, 0.7172]], "relaxed_in": "r²SCAN", "starting_structure": "a calculated one from the Alexandria database"}, "ground_state": {"method": "r²SCAN", "program": "dft", "energy_above_hull_meV_per_atom": 12, "band_gap_eV": 4.06, "band_gap_with_spin_orbit_eV": 4.07, "magnetic_order": "none"}, "notes_on_the_results": {"notes": ["The remaining notes are on the crystal's structure and ground state.", "The crystal lies 12 meV per atom above another structure of this formula, a measured one (COD 2213598) in space group P2_12_12_1."]}, "run_times": {"this_property": ["HSE06 single point with band energies (27 atoms, 16 k-points, bands at 2 k-points): 38 s on 16 vCPUs (AMD EPYC).", "HSE06 single point (27 atoms, 16 k-points): 19 s on 16 vCPUs (AMD EPYC).", "HSE06+SOC single point (27 atoms, 16 k-points): 3.5 min on 16 vCPUs (AMD EPYC).", "Together these used 72 vCPU-minutes."]}}